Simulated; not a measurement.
{"formula": "Ca2IrZn", "space_group": "R3m", "property": "orbital make-up of the electronic states", "method": {"name": "r²SCAN+rVV10, with Löwdin's projections of the states", "program": "our DFT code", "known_error": "In our tests on 61 crystals, our DFT code and VASP agreed within 0.05 eV on a centre and 1 point on a share nine times in ten, but another choice of orbitals often changes a share by 10 to 60% of itself, and typically moves a centre by 0.1 eV, or by 0.3 for an early metal's d and 0.7 for a metal's p."}, "notes": ["Our DFT code projects the states on free atoms' orbitals, made orthogonal by Löwdin's method, and our own script averages over energy, so counts and shares are approximate.", "A shell's centre is the mean energy of the middle 80% of its filled states, over all its element's atoms, and its marks are the means around their 10% and 90% points. Its count includes its share of the bonds, so a formally empty shell has one too.", "In our tests against measurement (in arXiv:1505.05245 and arXiv:2007.11150), r²SCAN put the d states of Zn and Cd 1.6 to 3.2 eV too high.", "Energies are from the Fermi level, and states are counted down to −12 eV, or −17 for Zn 3d. A shell may have gaps between its marks, so its centre is a mean and needn't be a level. Weight in a distant band can pull a mark far out, and the centre too.", "Densities of states are of both spins, and are converged to about 5%, except beside narrow peaks and in dips. Those at the Fermi level are averaged over about 0.1 eV, so beside a steep edge they take in its tail.", "The empty d shell of Ca is projected on for the shares, and not for the counts.", "The d shell of Ca is wide enough to take in part of the neighbours' states, so its weight at the Fermi level can be too high.", "These states are calculated without spin–orbit coupling, which would split Ir 5d."], "caution": "Some of these results are doubtful; see the notes after them.", "values": {"filled_shells": {"Ir 5d": {"electrons_per_atom": 8.8, "centre_eV": -2.14, "lower_mark_eV": -3.7, "upper_mark_eV": -1.3}, "Zn 3d": {"electrons_per_atom": 10.0, "centre_eV": -7.29, "lower_mark_eV": -7.5, "upper_mark_eV": -7.1}}, "states_at_the_fermi_level_per_eV_per_atom": 0.65, "mean_states_per_eV_per_atom_in_ranges_from_the_fermi_level": {"−1.5 to 0 eV": 0.5, "−0.3 to 0 eV": 0.55, "0 to 0.3 eV": 0.57, "0 to 1.5 eV": 0.72}, "shares_at_the_fermi_level_percent": {"Ca 3d": 33, "Ir 5d": 20, "Zn 3d": 1, "the rest": 46}, "states_at_the_fermi_level_per_eV_per_atom_of_its_element": {"Ca 3d": 0.43, "Ir 5d": 0.52, "Zn 3d": 0.023}}, "structure": {"cell": {"a": 4.256, "c": 21.052}, "sites": [["Ca", "3a", 0, 0, 0], ["Ca", "3a", 0, 0, 0.1709], ["Ir", "3a", 0, 0, 0.4184], ["Zn", "3a", 0, 0, 0.7523]], "relaxed_in": "r²SCAN+rVV10", "starting_structure": "a calculated one from the Alexandria database"}, "ground_state": {"method": "r²SCAN+rVV10", "program": "our DFT code", "energy_above_hull_meV_per_atom": 72, "magnetic_order": "none"}, "notes_on_the_results": {"notes": ["Within 1.5 eV of the Fermi level the density of states, per eV and atom and averaged over about 0.1 eV, is highest (0.98) at +1.30 eV. Within 1.5 eV of the Fermi level it is lowest (0.20) at −0.65 eV.", "The rest of the states lies in shells that aren't named, such as most elements' outer s, or in no orbital, as between the atoms. At the Fermi level it is so large that the named shells are a poor description. Most metals' empty p shells aren't projected on, so their neighbours' counts and shares take in part of that weight."]}, "run_times": {"this_property": ["Our DFT code, r²SCAN+rVV10 single point with density of states, 2 runs (4 atoms, 10×10×10 k-mesh, 18×18×18 k-mesh for the density of states): 26 to 35 s each on 16 vCPUs (AMD EPYC).", "Of these, the runs added for the analysis of the shells (methods run: r²SCAN+rVV10) used 9.3 vCPU-minutes.", "Of these, the runs added for the analysis of the Fermi level (methods run: r²SCAN+rVV10) used 6.9 vCPU-minutes.", "A calculation may also rest on runs that weren't added for it."]}}